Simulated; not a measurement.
{"formula": "YZr4O9", "space_group": "P1", "property": "effective masses", "method": {"name": "r²SCAN without spin–orbit coupling or phonons, as the bare bands' conductivity masses, averaged over each edge's carriers at 300 K", "program": "The DFT code and BoltzTraP2 26.3.1"}, "notes": ["A carrier's mass is the harmonic mean over directions.", "The distance to the next band is the least at one k-point, among the states within 0.1 eV of the edge.", "A density-of-states mass is that of one band with both spins which would hold as many carriers.", "The moments are held in their order, which a real crystal may have lost at 300 K. Another order, even of nearly the same energy, can halve or double a heavy mass.", "Coordinates of k are in the reciprocal axes of the conventional cell.", "The remaining notes are on the crystal's structure and ground state.", "r²SCAN can choose the wrong magnetic order, or give one to a crystal that really has none."], "caution": "Some of these results are doubtful; see the notes after them.", "values": {"electron_mass_mₑ": 3.0, "electron_masses_by_direction_mₑ": {"at 26° from b": 2.3, "at 40° from c": 2.7, "at 38° from the normal to the ab plane": 5.0}, "electron_density_of_states_mass_mₑ": 2.3, "effective_density_of_conduction_states_at_300_K_per_cm3": 9e+19, "conduction_bottom_at": "zone-boundary point k = (0.5, 0, 0.5)", "distance_to_the_next_conduction_band_of_its_spin_eV": 0.21, "distance_to_the_conduction_bottom_of_the_other_spin_eV": 0.06, "hole_mass_mₑ": 4.4, "hole_masses_by_direction_mₑ": {"at 33° from c": 2.9, "at 42° from the normal to the ab plane": 4.1, "at 33° from the normal to the ac plane": 12}, "hole_density_of_states_mass_mₑ": 3.3, "effective_density_of_valence_states_at_300_K_per_cm3": 1.5e+20, "valence_top_at": "zone-boundary point k = (0, 0, 0.5)", "distance_to_the_next_valence_band_of_its_spin_eV": "over 3", "distance_to_the_valence_top_of_the_other_spin_eV": "over 3"}, "structure": {"cell": {"a": 5.194, "b": 6.143, "c": 6.252, "alpha": 80.56, "beta": 69.05, "gamma": 67.42}, "sites": [["Y", "1a", 0, 0, 0], ["Zr", "1a", 0.2539, 0.4236, 0.2125], ["Zr", "1a", 0.3606, 0.8475, 0.4292], ["Zr", "1a", 0.6423, 0.2449, 0.5502], ["Zr", "1a", 0.7587, 0.6566, 0.7956], ["O", "1a", 0.0545, 0.1661, 0.279], ["O", "1a", 0.2236, 0.4903, 0.5477], ["O", "1a", 0.3899, 0.7347, 0.1246], ["O", "1a", 0.4247, 0.9718, 0.7242], ["O", "1a", 0.5733, 0.0854, 0.2924], ["O", "1a", 0.6479, 0.3434, 0.8847], ["O", "1a", 0.7287, 0.5792, 0.4826], ["O", "1a", 0.9487, 0.9349, 0.6653], ["O", "1a", 0.997, 0.6277, 0.0086]], "relaxed_in": "r²SCAN", "starting_structure": "a calculated one from the Materials Project"}, "ground_state": {"method": "r²SCAN", "program": "dft", "energy_above_hull_meV_per_atom": 83, "magnetic_order": "ferromagnetic", "kind_of_order_is_decided_in_this_method": false}, "notes_on_the_results": {"notes": ["Holes, whose edge lies at the zone-boundary point k = (0, 0, 0.5): 2.90 mₑ at 33° from c, 4.10 at 42° from the normal to the ab plane and 11.5 at 33° from the normal to the ac plane, with a harmonic mean of 4.44. Their density-of-states mass, that of one band with both spins which would hold as many carriers as all their valleys do, is 3.26 mₑ. At the edge's own wavevector, the next band of its spin lies 4.16 eV lower. Among the states within 0.1 eV of the edge, that vertical distance falls to about 4.08 eV. The other spin's edge lies about 4.14 eV lower.", "The gap of these bands, 0.37 eV, is well under HSE06's, 0.96, so their edges may be other states than the real ones, or have other shapes.", "The remaining notes are on the crystal's structure and ground state.", "The magnetic order is undecided, since the lowest states are too close to rank with confidence.", "The gap depends on the order: in r²SCAN and on the same k-points, another state, with opposed spins and no net moment, has a gap that is 0.12 eV wider.", "In r²SCAN, a gap as narrow as this crystal's is often half the real one, or less."], "on_the_method": {"known_error": "We have no test on magnets or on bands as narrow as its holes', whose masses depend strongly on the functional, and whose real carriers often hop as small polarons."}}, "run_times": {"this_property": ["r²SCAN single point with band energies, 5 runs (14 atoms, 252 k-points, spin-polarised): from 41 s (bands at 27 k-points) to 85 s (bands at 320 k-points) on 16 vCPUs (AMD EPYC), summing to 5.6 min.", "BoltzTraP2, band interpolation and Boltzmann transport (14 atoms, 6 bands, 463 irreducible k-points): 14 s on 4 vCPUs (AMD EPYC).", "Together these used 90 vCPU-minutes."]}}